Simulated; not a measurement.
{"formula": "RaPuBr6", "space_group": "R-3", "property": "relaxed structure and formation energy", "method": {"name": "r²SCAN+rVV10", "program": "dft", "known_error": "On compounds of Pa to Cm in our tests, with or without rVV10, it missed over 50 measured formation enthalpies by 0.07 to 0.08 eV per atom and 147 volumes by 2.2% on average."}, "notes": ["DFT took every step of the relaxation. No distortion of lower symmetry was looked for, except any that an order of spins or orbitals brings, so the crystal may be unstable against one.", "The values with spin–orbit coupling rest on a further run, with no atom moved and the spins started along c. All the others leave it out. With Pa to Cm we haven't tested the coupling's effect on the formation energy against measurement, and it can differ much between functionals and between programs.", "The hull is built from a list of measured and predicted phases of these elements, in the same method. Most of those were relaxed by a learned potential and then loosely by DFT, which in a few left the potential's cell as it was.", "In our tests the cohesive energies of Th to Cm missed by up to 1 eV per atom.", "The density takes Pu's mass number as 244.", "The formation energy is relative to bcc Ra, distorted δ-Pu (not its usual form, antiferromagnetic in r²SCAN+rVV10, unlike the real metal) and solid Br₂.", "Our list of phases has no other structure of this formula, so none was compared.", "Nearly all the compounds of Ra from which the hull is built are copies of like elements' compounds, so a missing competing phase is likelier than usual.", "A partly filled 5f shell has several states in r²SCAN, and a calculation can end in one that is up to 0.1 eV per atom above the lowest, with another gap and another ranking of the magnetic orders.", "The moments on plutonium are the spins alone, without the orbital moment, which opposes the spin and is usually as large or larger. The real moments on plutonium, and their order, may be quite different, or they may vanish.", "Radium and plutonium have no stable isotopes, so this crystal is radioactive.", "r²SCAN+rVV10 can choose the wrong magnetic order, or give one to a crystal that really has none."], "caution": "Some of these results are doubtful; see the notes after them.", "values": {"formation_energy_eV_per_atom": -1.879, "energy_above_hull_meV_per_atom": 52, "cohesive_energy_eV_per_atom": 3.66, "band_gap_eV": 0.97, "gap_is_direct": false, "least_direct_gap_eV": 1.08, "density_g_per_cm3": 5.21, "volume_Å3_per_atom": 37.81, "magnetic_order": "ferromagnetic", "kind_of_order_is_decided_in_this_method": false, "net_moment_μB_per_formula_unit": 4.0, "formation_energy_with_spin_orbit_eV_per_atom": -1.893, "band_gap_with_spin_orbit_eV": 1.03, "dimensions_of_bonding": 3, "is_polar": false, "nearest_neighbours_Å": {"Pu–Br": 2.76, "Ra–Br": 3.32}, "neighbours": {"Ra": "6 Br at 3.32 Å [RaBr₆ octahedron, angles 86 to 94°]", "Pu": "6 Br at 2.76 Å [PuBr₆ octahedron]", "Br": "1 Pu at 2.76 Å and 1 Ra at 3.32 Å"}, "lowest_mixture_of_other_formulas": [{"formula": "PuBr4", "space_group": "C2/c", "share_of_atoms": 0.625, "formation_energy_eV_per_atom": -1.583, "structure_is_by_analogy": true}, {"formula": "RaBr2", "space_group": "Pnma", "share_of_atoms": 0.375, "formation_energy_eV_per_atom": -2.511, "structure_is_by_analogy": true}], "energy_above_that_mixture_meV_per_atom": 52}, "structure": {"cell": {"a": 7.153, "c": 20.48}, "sites": [["Ra", "3a", 0, 0, 0], ["Pu", "3b", 0, 0, 0.5], ["Br", "18f", -0.0042, 0.3888, 0.0878]], "relaxed_in": "r²SCAN+rVV10", "before_relaxation": {"source": "a guess, made by putting other elements into another crystal's structure, with its cell estimated from like compounds, by learned potentials and a fit to DFT's volumes", "space_group": "R-3", "cell": {"a": 7.22, "c": 20.8}, "sites": [["Ra", "3a", 0, 0, 0], ["Pu", "3b", 0, 0, 0.5], ["Br", "18f", 0.0013, 0.3773, 0.0892]]}}, "notes_on_the_results": {"notes": ["Through its 6 Br, Ra shares corners with 6 Pu. Through its 6 Br, Pu shares corners with 6 Ra.", "The relaxed crystal is itself among the listed phases, one built by analogy with a form of BaPuBr₆.", "The magnetic order is undecided, since the lowest states are too close to rank with confidence. The spins lie 7.2 Å or more apart and hardly couple, so they would be paramagnetic at all but the lowest temperatures.", "The gap depends on the order: in r²SCAN+rVV10 and on the same k-points, another state, with opposed spins and no net moment, has a gap that is 0.06 eV wider.", "The band gap is indirect, from Γ to the zone-boundary point k = (0, 0, 1.5). Both edges of the gap belong to the majority spin. The least direct gap within one spin lies at Γ. r²SCAN puts the filled 5f levels of plutonium too high and the empty ones too low, so the real gap may be much wider than r²SCAN's, as it was by 1.5 to 2 eV in our tests of three dioxides. Here k is in the reciprocal axes of the conventional cell."]}, "run_times": {"relaxation_and_ground_state": ["r²SCAN+rVV10 single point, 3 runs (8 atoms, spin-polarised): from 60 s (50 k-points, light settings) to 2.1 min (50 k-points) on 4 vCPUs (Intel Xeon), summing to 4.2 min.", "r²SCAN+rVV10 single point, 4 runs (spin-polarised): from 31 s (16 atoms, 25 k-points, light settings) to 66 s (16 atoms, 32 k-points, light settings) on 16 vCPUs (Intel Xeon), summing to 3.4 min.", "r²SCAN+rVV10 relaxation, 4 runs (spin-polarised): from 77 s (8 atoms, 200 k-points, 2 steps) to 4.4 min (16 atoms, 100 k-points, 2 steps) on 16 vCPUs (Intel Xeon), summing to 10 min.", "r²SCAN+rVV10 single point with band energies, 2 runs (8 atoms, 200 k-points, spin-polarised): 57 s (bands at 45 k-points) and 1.8 min (bands at 88 k-points) on 16 vCPUs (Intel Xeon).", "r²SCAN+rVV10 single point with band energies (8 atoms, 50 k-points, bands at 13 k-points, spin-polarised): 2.0 min on 4 vCPUs (Intel Xeon).", "r²SCAN+rVV10+SOC single point with band energies (8 atoms, 50 k-points, bands at 13 k-points): 1.8 min on 16 vCPUs (Intel Xeon).", "Together these used 5.2 vCPU-hours."]}}